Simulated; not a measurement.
{"formula": "Ta10Ga6C", "space_group": "P-31m", "property": "electric field gradients and quadrupole couplings", "method": {"name": "r²SCAN", "program": "dft", "known_error": "In our tests on 74 crystals, 83 quadrupole couplings of various elements lay typically 10% from the measured ones, and within 25% four times in five, though small ones can be far off."}, "notes": ["The gradients are for atoms at rest. Vzz is the tensor's principal value of largest size. A coupling is the size of eQVzz/h, for the isotope's tabulated quadrupole moment Q (Stone, IAEA, INDC(NDS)-0833, 2021). A site's number counts its element's sites in the structure's order.", "Spin–orbit coupling is left out, which can move the gradients at and beside Ta. In our tests it moved some heavy elements' by next to nothing, and Bi's in Bi₂Se₃ by over half."], "caution": "Some of these results are doubtful; see the notes after them.", "structure": {"cell": {"a": 7.682, "c": 5.259}, "sites": [["Ta", "2c", "1/3", "2/3", 0], ["Ta", "2d", "1/3", "2/3", 0.5], ["Ta", "6k", 0.2366, 0, 0.2494], ["Ga", "6k", 0.4013, 0, 0.7465], ["C", "1a", 0, 0, 0]], "relaxed_in": "r²SCAN", "starting_structure": "a guess, made by putting other elements into another crystal's structure, and relaxing or resizing it with learned potentials"}, "values": {"sites": {"Ta1": {"Vzz_1e21_V_per_m2": -16.7, "asymmetry": 0.0, "isotope": "181Ta", "quadrupole_coupling_size_MHz": 1283, "highest_NQR_line_MHz": 275}, "Ta2": {"Vzz_1e21_V_per_m2": -15.9, "asymmetry": 0.0, "isotope": "181Ta", "quadrupole_coupling_size_MHz": 1222, "highest_NQR_line_MHz": 262}, "Ta3": {"Vzz_1e21_V_per_m2": 8.36, "asymmetry": 0.84, "isotope": "181Ta", "quadrupole_coupling_size_MHz": 641, "highest_NQR_line_MHz": 127}, "Ga": {"Vzz_1e21_V_per_m2": -6.99, "asymmetry": 0.88, "Vzz_axis": "at right angles to c", "isotope": "69Ga", "quadrupole_coupling_size_MHz": 28.9, "highest_NQR_line_MHz": 16.2}, "C": {"Vzz_1e21_V_per_m2": -0.13, "asymmetry": 0.0}}}, "ground_state": {"method": "r²SCAN", "program": "dft", "energy_above_hull_meV_per_atom": 0, "magnetic_order": "none"}, "notes_on_the_results": {"notes": ["By Löwdin's projections, Ga's p orbital along the axis of Vzz holds 0.94 electrons, and the two across it 0.85 each on average. These counts move charge from anions to cations, so they compare only between sites with like neighbours, and to about 0.03 electron. In our tests an imbalance of under 0.2 electron followed the gradient poorly.", "At Ta1, Ta2, Ta3 and C, a coarser mesh of k-points may change the gradient by up to a quarter, or by 0.04 × 10²¹ V/m² where it is small.", "Where the asymmetry is near 1, Vzz's sign and axis say little."]}, "run_times": {"this_property": ["r²SCAN single point with electric field gradients, 2 runs (17 atoms): 11 s (490 k-points) and 19 s (768 k-points) on 16 vCPUs (AMD EPYC).", "r²SCAN single point (17 atoms, 490 k-points): 17 s on 16 vCPUs (AMD EPYC).", "Together these used 13 vCPU-minutes."]}}